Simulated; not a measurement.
{"fragment": "AlCl3", "formula": "AlCl3", "covered_by": "Ni*, 21 in the cell, or 22.4 a nm²", "face": "NiAl(110)", "about": "Part of a network of reactions for the thermal atomic layer deposition of NiAl on itself. The slab was cut from the crystal at rev-vdW-DF2's lattice (a = 2.881 Å), and is 6.2 Å thick, with its lowest 50% of atoms held and Al and Ni outermost. In rev-vdW-DF2 it had the lowest surface energy of 8 endings of 5 low-index faces that aren't polar, each in its smallest cell, at chemical potentials midway between those of the film's equilibria with its two neighbouring solids. In rev-vdW-DF2's tests of this slab with Cl, CO and an adatom, a finer k-mesh than the energies' moved an energy of adsorption by up to 0.02 eV (1.2%), a wider cell (where the site was the same) by 0.01 eV (1.1%), and more held layers by 0.04 eV (2.9%), where the percentages are of those energies' mean size.", "method": "Plane-wave PAW DFT in our DFT code. rev-vdW-DF2 made the structures and vibrations, from starts that learned potentials proposed, and r²SCAN+rVV10, optB88-vdW and RPBE are single points on those structures. optB88-vdW is close kin to rev-vdW-DF2, so their agreement shows little. RPBE has no dispersion, so it binds large fragments too weakly, to the slab and to each other. A star marks what is adsorbed. Energies are electronic, with no zero-point energy unless they say so. PET-MAD ran with D3 dispersion. The slab is Al32Ni32, with its lowest 32 atoms held, in a cell of 0.94 nm² by 25 Å, with a dipole correction. Its k-mesh is 2×2 shifted for structures and 3×3 for energies, which are extrapolated from a Gaussian smearing of 0.2 eV. Each energy had a search for lower electronic states. rev-vdW-DF2's also tested for a magnet, and the other methods have spin only where it found one. In a bond or a structure the slab's atoms are marked (s) and the layer's (l), and z is from the slab's highest atom under the layer alone. Atoms count as bonded within 1.22 times the sum of their covalent radii plus 0.1 Å, and hollows of different stacking aren't told apart. Wavenumbers are with the slab held still, so by the reduced mass the stretch of a bond to one of its atoms is too low, by up to about half where that atom is much the lighter. The layer is held still too, so the stretch of a heavy atom's bond to one of its light atoms can be several times too low. The layer serves as the surface. Its atoms stay near their places in the lowest arrangement found in which all touch the slab, and none of the slab's moves by over about 1.8 Å. Each energy is taken against that layer alone. Whatever the equation names is added to the whole layer. Whether such a layer would form, or last at a process's temperature, isn't tested here.", "the_layer_alone_in_rev-vdW-DF2": {"copies_by_their_bonds": {"Ni to 1 Al and 1 Ni": 8, "Ni to 2 Al and 1 Ni": 6, "Ni to 1 Al": 4, "Ni to 2 Al and 2 Ni": 2, "Ni to 1 Ni": 1}, "contacts_of_bonding_length_between_copies": {"Ni–Ni": 63}}, "known_errors": ["Against 9 binding energies of H, O and small molecules on Ru, Rh and Ir, derived from measurements, the mean absolute error was 0.33 eV (29% of the mean size) in rev-vdW-DF2, 0.49 (43%) in r²SCAN+rVV10, 0.33 (29%) in optB88-vdW and 0.29 (25%) in RPBE. In rev-vdW-DF2, all of them were too strong. RPBE's error is mostly that of NH₃ and two alkanes, which it binds too weakly or not at all. In rev-vdW-DF2, 7 differences between them of over 0.2 eV (0.61 on average) were 25% off, and 100% had the right sign. So rev-vdW-DF2 missed our pass mark (0.2 eV and 25%, with differences under 50% off and 85% right in sign). Trends between faces are barely tested. No measured case had a halogen, a precursor or a large ligand, or was on Mo or a compound.", "In all 26 whole reactions that were checked against tabulated enthalpies (of metal halides, carbonyls and RuO₄), all four methods put the way from the gaseous precursor to the film too far uphill, by a mean 1.6 to 1.9 eV a molecule (47% to 57% of the mean size). Their spread doesn't show this error, and how it's shared among the steps is unknown.", "That check is of clean faces. Among spectators only two values were checked, water's binding among O on Ru and CO's barrier to burning among O on Rh (with 0.44 of a layer, against the measured 0.5), and the mean absolute error was 0.18 eV (20% of the mean size) in rev-vdW-DF2, 0.33 (37%) in r²SCAN+rVV10, 0.18 (21%) in optB88-vdW and 0.27 (30%) in RPBE. These are too few for a pass.", "A lower arrangement may exist. A fragment that is no step's reactant has seldom had such a start.", "Of 161 random states and tops on covered faces, a search twice as long from another seed found one lower by over 0.1 eV for 29 (18%), by 1.12 eV at most, and only a higher one for 25. It found one for 1 of the 2 that had none.", "In 14 random cases with no spin in the narrower cells, VASP's r²SCAN+rVV10 gave the saddles' heights over their two ends within 0.008 eV of this program's on average (1.0% of their mean size), and 0.04 eV at worst."], "search": "The learned potential PET-MAD relaxed 112 starts, and then 64 changes to the lowest. The starts brought the free molecule down onto the layer, and as that could bond its centre to the surface, 48 more were docked. Another learned potential relaxed the lowest again, with more starts. DFT relaxed 5 of the proposed structures.", "reaction": "AlCl3(g) → AlCl3*", "its_energy_eV": {"covered": {"rev-vdW-DF2": -2.68, "r²SCAN+rVV10": -3.23, "optB88-vdW": -2.78, "RPBE": -2.1, "range": "1.13 eV, 42% of their mean size (0.55 eV without RPBE)", "signs": "agree"}, "clean": {"rev-vdW-DF2": -1.69, "r²SCAN+rVV10": -1.83, "optB88-vdW": -1.73, "RPBE": -0.78}}, "rise_from_the_clean_face_eV": {"rev-vdW-DF2": -0.99, "r²SCAN+rVV10": -1.4, "optB88-vdW": -1.05, "RPBE": -1.32, "range": "0.41 eV, 34% of their mean size (0.41 eV without RPBE)", "signs": "agree"}, "in_rev-vdW-DF2": {"bonded": "Al to 6 Ni; Cl to 1 Ni (×3)", "bonded_on_the_clean_face": "Al to 2 Al and 1 Ni; Cl to 1 Al (×2)", "bonds_to_the_slab_Å": {"Al1–Ni(l)": [2.5, 2.57, 2.6, 2.68, 2.8, 2.87], "Cl2–Ni(l)": [2.22], "Cl3–Ni(l)": [2.22], "Cl4–Ni(l)": [2.17]}, "own_bonds_Å": {"Al1–Cl2": 2.27, "Al1–Cl3": 2.27, "Al1–Cl4": 2.3}, "bader_charge_e": 0.07, "bader_charges_e": {"Al1": 2.07, "Cl2": -0.67, "Cl3": -0.67, "Cl4": -0.65}, "work_function_eV": {"the_layer_alone": 5.3, "with_it": 5.36}, "moment_of_the_cell_μB": {"the_layer_alone": 1.29, "with_it": 5.94}, "wavenumbers_cm-1": "31 38 56 116 120 183 204 219 236 340 347 356", "structure_Å": "Al1 0.00 0.00 3.73; Cl2 -1.07 -1.75 4.69; Cl3 2.07 -0.22 4.64; Cl4 -0.76 1.61 5.20; Ni(l) 0.80 1.11 1.56; Ni(l) 2.57 -0.19 2.48; Ni(l) 0.31 -1.22 1.57; Ni(l) -1.00 2.33 3.17; Ni(l) -1.43 0.57 1.53; Ni(l) -1.66 -1.92 2.56"}, "doubts": ["Some of these results are doubtful; see the notes after them."], "notes_on_the_results": {"doubts": ["AlCl3* moves distant atoms of the slab or the layer by up to 0.8 Å, so its energy may include a change of the face itself.", "AlCl3* has a moment in r²SCAN+rVV10 that differs from rev-vdW-DF2's by over 2 μB, so that energy may include the slab's own magnetism.", "AlCl3* had the program's warning on its electronic state: unconfirmed state.", "The layer alone has a moment in r²SCAN+rVV10 and RPBE that differs from rev-vdW-DF2's by over 2 μB, so that energy may include the slab's own magnetism.", "The layer alone had the program's warning on its electronic state: unconfirmed state."]}, "run_times": ["a search for a fragment's layers with the learned potential PET-MAD (86 atoms): 1,406 s on 16 vCPUs (AMD EPYC).", "anneals by molecular dynamics, and relaxations with a learned potential, and not DFT (85 atoms): 86 s on one shared H100.", "relaxations with a learned potential, and not DFT, 2 runs (85 to 89 atoms): 1 to 18 s each on one shared H100.", "rev-vdW-DF2 relaxation of a slab in our DFT code, 10 runs (85 to 89 atoms): 111 to 454 s each on 16 vCPUs (AMD EPYC, Intel Xeon).", "rev-vdW-DF2 single point on a slab in our DFT code, with a search for lower electronic states, 4 runs (85 to 89 atoms): 182 to 820 s each on 16 vCPUs (AMD EPYC, Intel Xeon).", "a search for a fragment's poses with the learned potential PET-MAD (89 atoms): 706 s on 16 vCPUs (AMD EPYC).", "r²SCAN+rVV10 single point on a slab in our DFT code, with a search for lower electronic states, 2 runs (85 to 89 atoms): 485 to 1,963 s each on 16 vCPUs (AMD EPYC, Intel Xeon).", "optB88-vdW single point on a slab in our DFT code, with a search for lower electronic states, 2 runs (85 to 89 atoms): 213 to 643 s each on 16 vCPUs (AMD EPYC).", "RPBE single point on a slab in our DFT code, with a search for lower electronic states, 2 runs (85 to 89 atoms): 167 to 316 s each on 16 vCPUs (AMD EPYC).", "rev-vdW-DF2 force constants of an adsorbate by finite differences in our DFT code (89 atoms): 632 s on 16 vCPUs (AMD EPYC)."]}